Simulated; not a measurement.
{"material": "amorphous SiO₂/largely crystalline HfO₂ with an oxide layer of 75% Sn and 25% La", "family": "dipole layers between amorphous silica and largely crystalline hafnia", "design": {"dopant": "Sn", "codopant": "La", "share": 25}, "added_cations_1e14_per_cm2": {"La": 1.81, "Sn": 5.44}, "method": "Learned potentials made this structure. NEP89 quenched the two films, and PET-MAD relaxed them, and then, with every mass set to 25 u, melted the middle of the stack at 5000 K, held it at 3200 K for 4.5 ps, cooled it to 1400 K in 9 ps and then to 100 K, and relaxed it. r²SCAN at 500 eV (PAW, Γ point, dipole correction) then relaxed it for up to 12 steps, towards 0.12 eV/Å. Atoms tagged 0 stayed where the potentials put them, and those tagged 2 moved as one body. The undoped stacks' and crystalline oxides' values were calculated beforehand in the DFT code, with the same PAW files. A threshold shift is the vacuum step of a blank, which is the same stack with a layer of HfO₂, less this stack's.", "check_against_measurements": "This method missed its check: for six elements, differences between mean shifts were 0.32 V off, where 0.25 was allowed and predicting no change gives 0.44. That supports a large change's direction, and not its size. The other quantities are unchecked. No measured shift was compared for Sn.", "limits": "There is no silicon channel, gate metal or fixed charge, and the layer was put at the interface by hand. The potentials have no explicit long-range electrostatics. PET-MAD's energies favour large dipoles more than r²SCAN's do, so it probably exaggerates differences between layers. The slab's free faces can set its gap. The melt's height is fixed by an assumed volume for each oxide, which the added thickness mostly repeats.", "note": "This is one small glass. Its step scatters from glass to glass by 0.6 to 1.2 V, depending on the layer, so only the mean of many is a prediction. A state's shares are as the DFT code divides it among the atoms, and another division would give other shares.", "zero_of_the_shifts": "The blank only adds HfO₂ to HfO₂, which should shift nothing, yet its vacuum step lies 0.26 ± 0.05 V from that of the stack with no layer, for an unknown cause. So the zero of these shifts is unsure by about that much, and those from the blank were mostly more negative than the measured ones. This layer's mean shift is negative from the blank and positive from the stack with no layer, so the calculation doesn't show which way it moves a threshold.", "threshold_shift_of_all_cells_V": {"mean": -0.218, "standard_error": 0.074, "cells": 124, "mean_from_the_stack_with_no_layer": 0.048}, "r2SCAN": {"vacuum_step_hafnia_less_silica_eV": -0.582, "slab_gap_eV": 3.006, "highest_filled_state_shares": {"Si": 0.0, "O": 0.95, "Hf": 0.05, "Sn": 0.0, "La": 0.0}, "lowest_empty_state_shares": {"Si": 0.03, "O": 0.62, "Hf": 0.04, "Sn": 0.29, "La": 0.02}, "threshold_shift_V": -1.197, "largest_force_left_eV_per_angstrom": 0.093, "dopants": {"La": {"effective_coordination_number": 5.65, "oxygen_bond_angstrom": 2.469, "share_of_its_oxygens_on_Si": 0.33, "share_of_its_oxygens_on_Hf": 0.42}, "Sn": {"effective_coordination_number": 4.67, "oxygen_bond_angstrom": 1.998, "share_of_its_oxygens_on_Si": 0.28, "share_of_its_oxygens_on_Hf": 0.6}}, "Si_O_Si_bridges": 44, "oxygens_on_one_Si": 8, "O_O_bonds": 0}, "structure_from_the_learned_potentials": {"cell_angstrom": [10.5, 10.5, 30.0], "elements": "Si O O Si O O O O O O O O O O Si O O O O Si O Si O Si O O O Si O O Si O Si Si O O O O O Si O O Si Si Si Si Si O O O O O O Si Si O O O Si Si Si Si O O O O O O Si Si O O O O O Hf O O Hf Hf O O O Hf Hf O Hf O Hf O O Hf O O O O O O O O O O Hf Hf O Hf O Hf Hf Hf O O Hf O O O O O O O O Hf O O O O O O Hf O O Hf O Hf Hf O Hf O Hf Hf Hf O O O O O Sn La O Sn O O La O O O O O O Sn Sn Sn O O Sn O O", "tags": "01100000110010110111111101010010011001101110101111100110110000110000011012222112121222122211122222122121112111112111221112112121122211112221212211111111111111111111111", "positions_angstrom": [[5.218, 5.362, 8.262], [2.359, 6.84, 11.524], [7.847, 3.704, 9.47], [4.324, 3.213, 6.373], [1.137, 1.319, 6.189], [6.629, 0.207, 6.392], [0.399, 10.289, 8.343], [4.559, 6.758, 7.703], [3.6, 2.479, 10.038], [1.074, 2.557, 10.595], [2.836, 3.386, 5.731], [2.194, 7.564, 6.919], [1.074, 8.675, 10.194], [7.838, 1.337, 8.509], [2.216, 3.145, 9.579], [8.263, 6.334, 9.897], [4.456, 1.588, 6.502], [8.988, 8.9, 9.97], [5.363, 6.808, 12.078], [8.988, 1.581, 12.504], [5.424, 5.372, 9.857], [4.552, 9.68, 9.662], [4.047, 0.102, 10.874], [4.116, 2.124, 14.224], [0.028, 6.51, 5.771], [9.902, 0.32, 12.82], [10.154, 7.907, 7.924], [1.134, 7.895, 11.605], [5.563, 3.87, 5.497], [4.366, 4.037, 7.796], [0.271, 3.654, 11.491], [4.326, 9.26, 6.55], [7.028, 4.199, 6.199], [8.898, 4.94, 9.314], [10.13, 7.209, 11.666], [3.38, 8.829, 8.915], [7.637, 2.713, 6.407], [2.572, 2.472, 14.525], [4.38, 1.883, 12.63], [1.472, 2.885, 6.468], [3.958, 4.724, 11.954], [7.65, 7.918, 11.961], [6.017, 8.271, 11.872], [0.607, 7.782, 6.601], [2.517, 5.246, 11.436], [0.201, 0.11, 6.722], [8.767, 7.545, 10.839], [6.634, 4.554, 12.173], [9.82, 2.998, 12.607], [7.71, 1.801, 13.492], [5.7, 8.754, 10.358], [1.792, 2.91, 8.059], [9.182, 0.542, 6.41], [5.388, 5.316, 11.477], [7.529, 2.15, 9.862], [9.522, 5.233, 7.82], [6.048, 1.983, 10.533], [10.04, 4.596, 10.401], [10.381, 8.952, 9.156], [7.81, 1.194, 6.907], [5.103, 0.162, 6.943], [3.623, 8.076, 7.49], [2.356, 4.751, 9.887], [8.538, 1.532, 10.95], [5.194, 0.178, 8.551], [0.514, 9.245, 5.887], [6.644, 5.122, 7.494], [0.252, 3.848, 5.995], [9.777, 5.136, 6.233], [4.535, 1.645, 11.042], [1.34, 4.562, 12.307], [8.309, 4.967, 5.511], [8.791, 9.552, 15.074], [5.422, 8.531, 22.678], [5.424, 5.812, 22.494], [1.926, 7.066, 24.075], [1.925, 5.813, 22.494], [5.26, 2.848, 19.92], [8.916, 5.535, 20.289], [5.42, 1.811, 24.067], [7.079, 10.082, 20.88], [3.671, 0.518, 24.432], [5.786, 5.328, 18.454], [7.172, 9.648, 22.964], [0.173, 4.404, 22.981], [1.92, 3.286, 22.685], [3.696, 9.099, 18.956], [7.169, 2.958, 24.501], [8.919, 1.811, 24.07], [8.922, 3.289, 22.689], [4.521, 0.835, 15.201], [3.453, 3.305, 18.832], [10.473, 8.215, 17.175], [7.171, 8.212, 24.498], [1.916, 0.562, 22.48], [8.926, 5.817, 22.5], [8.919, 0.564, 22.481], [1.924, 8.533, 22.677], [10.461, 5.111, 16.427], [0.17, 2.957, 24.503], [5.421, 0.56, 22.48], [6.76, 10.149, 16.778], [3.672, 4.401, 22.974], [1.624, 0.865, 20.387], [0.204, 4.621, 20.908], [5.72, 6.085, 20.423], [3.674, 8.214, 24.496], [1.815, 5.763, 20.255], [9.077, 3.755, 16.545], [8.468, 9.289, 16.982], [7.136, 4.477, 20.794], [3.731, 5.06, 20.745], [5.423, 7.064, 24.076], [4.262, 8.544, 17.069], [2.181, 4.808, 18.614], [3.82, 10.003, 20.804], [7.169, 0.516, 24.436], [3.676, 5.769, 24.449], [7.362, 2.564, 16.884], [7.511, 6.941, 20.277], [10.066, 7.46, 14.427], [3.673, 9.649, 22.96], [7.416, 1.694, 19.546], [10.181, 2.21, 16.075], [7.173, 5.77, 24.454], [5.08, 7.661, 19.333], [8.923, 8.535, 22.686], [10.433, 1.779, 20.174], [8.86, 0.56, 20.332], [5.423, 3.285, 22.682], [0.18, 5.77, 24.457], [1.919, 1.811, 24.068], [1.863, 10.094, 18.792], [5.525, 0.895, 20.409], [5.685, 7.085, 17.332], [4.876, 0.334, 18.568], [0.174, 9.651, 22.962], [0.168, 0.516, 24.437], [8.925, 7.068, 24.082], [0.446, 8.612, 19.13], [7.172, 4.403, 22.979], [0.157, 9.722, 20.865], [3.67, 2.958, 24.498], [0.177, 8.214, 24.496], [5.159, 3.303, 14.64], [1.47, 10.259, 15.304], [0.038, 9.481, 14.126], [7.602, 7.194, 14.447], [5.706, 9.047, 13.211], [6.75, 3.475, 18.732], [1.473, 8.836, 12.866], [3.0, 2.191, 20.39], [3.839, 8.722, 14.75], [4.937, 2.988, 17.44], [8.586, 4.397, 18.487], [2.469, 7.104, 15.351], [7.612, 7.499, 16.939], [10.388, 6.821, 19.743], [5.547, 6.9, 15.366], [6.903, 3.536, 13.845], [0.688, 6.804, 15.934], [1.537, 1.635, 16.0], [2.345, 2.064, 17.688], [2.28, 7.655, 19.509], [5.674, 1.248, 16.852], [9.265, 9.906, 18.718], [8.035, 4.684, 14.967]]}, "structure_after_r2SCAN": {"cell_angstrom": [10.5, 10.5, 30.0], "elements": "Si O O Si O O O O O O O O O O Si O O O O Si O Si O Si O O O Si O O Si O Si Si O O O O O Si O O Si Si Si Si Si O O O O O O Si Si O O O Si Si Si Si O O O O O O Si Si O O O O O Hf O O Hf Hf O O O Hf Hf O Hf O Hf O O Hf O O O O O O O O O O Hf Hf O Hf O Hf Hf Hf O O Hf O O O O O O O O Hf O O O O O O Hf O O Hf O Hf Hf O Hf O Hf Hf Hf O O O O O Sn La O Sn O O La O O O O O O Sn Sn Sn O O Sn O O", "tags": "01100000110010110111111101010010011001101110101111100110110000110000011012222112121222122211122222122121112111112111221112112121122211112221212211111111111111111111111", "positions_angstrom": [[5.218, 5.362, 8.262], [2.327, 6.898, 11.561], [7.808, 3.732, 9.424], [4.324, 3.213, 6.373], [1.137, 1.319, 6.189], [6.629, 0.207, 6.392], [0.399, 10.289, 8.343], [4.559, 6.758, 7.703], [3.575, 2.514, 9.992], [1.062, 2.6, 10.61], [2.836, 3.386, 5.731], [2.194, 7.564, 6.919], [1.065, 8.693, 10.205], [7.838, 1.337, 8.509], [2.186, 3.188, 9.581], [8.247, 6.356, 9.886], [4.456, 1.588, 6.502], [8.98, 8.912, 9.957], [5.351, 6.825, 12.069], [8.915, 1.66, 12.51], [5.399, 5.393, 9.85], [4.537, 9.696, 9.658], [4.024, 0.135, 10.852], [3.972, 2.319, 14.127], [0.028, 6.51, 5.771], [9.794, 0.366, 12.778], [10.154, 7.907, 7.924], [1.091, 7.946, 11.638], [5.563, 3.87, 5.497], [4.366, 4.037, 7.796], [0.238, 3.687, 11.502], [4.326, 9.26, 6.55], [7.028, 4.199, 6.199], [8.872, 4.957, 9.306], [10.102, 7.234, 11.672], [3.38, 8.829, 8.915], [7.637, 2.713, 6.407], [2.422, 2.692, 14.356], [4.304, 1.963, 12.574], [1.472, 2.885, 6.468], [3.91, 4.773, 11.944], [7.622, 7.942, 11.945], [5.993, 8.29, 11.851], [0.607, 7.782, 6.601], [2.47, 5.303, 11.434], [0.201, 0.11, 6.722], [8.746, 7.565, 10.836], [6.587, 4.534, 12.114], [9.795, 3.04, 12.626], [7.635, 1.903, 13.491], [5.681, 8.766, 10.34], [1.792, 2.91, 8.059], [9.182, 0.542, 6.41], [5.35, 5.335, 11.465], [7.496, 2.184, 9.839], [9.522, 5.233, 7.82], [6.01, 2.01, 10.485], [10.0, 4.602, 10.396], [10.381, 8.952, 9.156], [7.81, 1.194, 6.907], [5.103, 0.162, 6.943], [3.623, 8.076, 7.49], [2.317, 4.798, 9.882], [8.495, 1.613, 10.95], [5.194, 0.178, 8.551], [0.514, 9.245, 5.887], [6.644, 5.122, 7.494], [0.252, 3.848, 5.995], [9.777, 5.136, 6.233], [4.501, 1.687, 11.001], [1.291, 4.626, 12.298], [8.309, 4.967, 5.511], [8.597, 9.68, 14.981], [5.14, 9.021, 22.596], [5.141, 6.302, 22.411], [1.643, 7.556, 23.993], [1.642, 6.302, 22.411], [4.953, 3.247, 19.826], [8.635, 5.978, 20.197], [5.138, 2.301, 23.984], [6.814, 10.519, 20.796], [3.388, 1.008, 24.349], [5.435, 5.71, 18.387], [6.889, 10.138, 22.882], [-0.11, 4.893, 22.899], [1.637, 3.776, 22.602], [3.421, 9.535, 18.866], [6.886, 3.448, 24.419], [8.637, 2.301, 23.987], [8.639, 3.779, 22.606], [4.324, 1.068, 15.16], [3.192, 3.793, 18.661], [10.277, 8.576, 17.111], [6.889, 8.702, 24.415], [1.633, 1.052, 22.398], [8.644, 6.307, 22.417], [8.636, 1.054, 22.398], [1.642, 9.023, 22.595], [10.242, 5.383, 16.458], [-0.113, 3.447, 24.42], [5.138, 1.05, 22.397], [6.599, 10.556, 16.694], [3.389, 4.891, 22.891], [1.37, 1.321, 20.299], [-0.072, 5.081, 20.816], [5.419, 6.503, 20.359], [3.391, 8.704, 24.414], [1.539, 6.212, 20.167], [8.887, 4.01, 16.537], [8.252, 9.63, 16.909], [6.845, 4.92, 20.717], [3.447, 5.511, 20.674], [5.14, 7.554, 23.994], [4.05, 8.972, 16.996], [1.965, 5.358, 18.467], [3.518, 10.52, 20.699], [6.886, 1.006, 24.354], [3.393, 6.259, 24.366], [7.148, 2.896, 16.796], [7.212, 7.36, 20.137], [9.982, 7.608, 14.454], [3.39, 10.139, 22.878], [7.15, 2.132, 19.474], [9.982, 2.472, 15.98], [6.891, 6.259, 24.372], [4.765, 8.081, 19.293], [8.641, 9.025, 22.604], [10.156, 2.201, 20.033], [8.608, 0.987, 20.24], [5.14, 3.775, 22.6], [-0.102, 6.26, 24.374], [1.636, 2.301, 23.986], [1.602, 10.552, 18.682], [5.277, 1.314, 20.329], [5.432, 7.491, 17.315], [4.646, 0.733, 18.479], [-0.109, 10.141, 22.88], [-0.115, 1.006, 24.355], [8.643, 7.558, 24.0], [0.188, 9.06, 19.067], [6.889, 4.893, 22.896], [-0.122, 10.175, 20.782], [3.387, 3.448, 24.415], [-0.106, 8.704, 24.413], [5.039, 3.479, 14.539], [1.309, 10.525, 15.23], [-0.084, 9.59, 14.129], [7.454, 7.415, 14.488], [5.661, 9.09, 13.17], [6.466, 3.886, 18.652], [1.394, 8.92, 12.883], [2.571, 2.786, 20.209], [3.668, 8.954, 14.675], [4.742, 3.374, 17.332], [8.286, 4.791, 18.413], [2.313, 7.368, 15.434], [7.366, 7.862, 16.947], [10.103, 7.261, 19.638], [5.341, 7.205, 15.374], [6.837, 3.637, 13.85], [0.554, 7.048, 16.048], [1.35, 1.926, 15.846], [2.139, 2.552, 17.476], [2.003, 8.12, 19.473], [5.454, 1.608, 16.788], [9.005, 10.313, 18.625], [7.905, 4.894, 14.904]]}, "run_times": ["melt and quench of 2 cells with the learned potential PET-MAD, 64 runs (167 atoms): 2,199 to 6,487 s each on 4 vCPUs (AMD EPYC, Intel Xeon).", "r²SCAN relaxation, 127 runs (167 atoms): 126 to 1,233 s each on 16 vCPUs (AMD EPYC, Intel Xeon).", "HSE06 single point, 4 runs (167 atoms): 661 to 1,401 s each on 16 vCPUs (AMD EPYC, Intel Xeon)."]}